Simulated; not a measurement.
{"series": "dissociative adsorption, as the face changes (reaction: Zn(C₂H₅)₂(g) → ZnC₂H₅* + C₂H₅*; crystal: AlN; cover of the other sites: none)", "what_changes": "the face", "about": "These values are gathered from the members' own records, and the series may have further members that aren't given here. A pair of members is compared in the methods that have both. The methods disagree on it if two put it in opposite orders, each by more than any stated margin, and it's otherwise too close to tell if one is within that margin. Signs are counted likewise. A percentage is null where the mean size is within the margin. Agreement between methods doesn't show that they're right.", "quantities": [{"quantity": "the adsorption energy, in eV", "methods_and_checks": ["Plane-wave PAW DFT on slabs in VASP 6.6.1, with no zero-point terms. A learned potential proposed the structures, r²SCAN+rVV10 converged them, and any other method is a single point on those. This sort of step missed our check against measurements. Against 3 measured activation energies of hydrides' and HCl's sticking on Si(001) and Ge(001), with zero-point terms added and the lowest of our mechanisms for each, r²SCAN+rVV10 was off by 0.33 eV on average (98% of their mean size), and too low in each. On the same structures the error was 0.26 eV (77%) in HSE06-D3(BJ), 0.21 eV (62%) in rev-vdW-DF2, 0.19 eV (57%) in RPBE. An apparent activation energy of sticking is only a rough measure of the saddle's energy from the gas. These checks, and any counts of repeated searches, are from calculations in our DFT code, another code. On our DFT code's structures for 81 cases, VASP's barriers and energies differed from that code's by a mean 0.016 eV in r²SCAN+rVV10 (1.4% of their mean size), by 0.009 eV or less in HSE06-D3(BJ) and RPBE (under 1%), and by 0.031 eV in rev-vdW-DF2 (3%). In the 38 quickest of 64 cases that were repeated whole, r²SCAN+rVV10's values differed by a median 0.013 eV (1%). But three of those searches ended with another path or site, and had values up to fourfold, or 1.5 eV, apart. RPBE has no dispersion term, so can put a state that dispersion binds, as it does a large adsorbed molecule, far too high. The methods' agreement is therefore also counted without it."], "members": [{"member": "(0001)-2×2 with metal adatoms, at an adatom and the nearest rest atom (bare Al and bare Al)", "r²SCAN+rVV10": -0.92, "HSE06-D3(BJ)": -1.15, "rev-vdW-DF2": -0.77, "RPBE": 0.35}, {"member": "(11-20), at two bonded surface atoms (bare Al and bare N)", "note": "Its own record lists a doubt. In its lowest product a fragment is also bonded to a further atom of the surface, and other members may have missed such a form.", "r²SCAN+rVV10": -2.32, "HSE06-D3(BJ)": -2.47, "rev-vdW-DF2": -1.91, "RPBE": -0.52}], "agreement": {"margin": 0.03, "all methods but RPBE": {"on_each_member's_sign": {"agree": 2, "disagree": 0}, "on_each_pair's_order": {"agree": 1, "disagree": 0}}, "all methods": {"on_each_member's_sign": {"agree": 1, "disagree": 1}, "on_each_pair's_order": {"agree": 1, "disagree": 0}}, "HSE06-D3(BJ) against r²SCAN+rVV10": {"on_each_member's_sign": {"agree": 2, "disagree": 0}, "on_each_pair's_order": {"agree": 1, "disagree": 0}, "mean_difference": -0.19, "mean_absolute_difference_as_percent_of_the_mean_size": 11.7, "mean_absolute_difference_in_changes_between_members_as_percent_of_their_mean_size": 5.7}, "rev-vdW-DF2 against r²SCAN+rVV10": {"on_each_member's_sign": {"agree": 2, "disagree": 0}, "on_each_pair's_order": {"agree": 1, "disagree": 0}, "mean_difference": 0.28, "mean_absolute_difference_as_percent_of_the_mean_size": 17.3, "mean_absolute_difference_in_changes_between_members_as_percent_of_their_mean_size": 18.6}, "RPBE against r²SCAN+rVV10": {"on_each_member's_sign": {"agree": 1, "disagree": 1}, "on_each_pair's_order": {"agree": 1, "disagree": 0}, "mean_difference": 1.53, "mean_absolute_difference_as_percent_of_the_mean_size": 94.8, "mean_absolute_difference_in_changes_between_members_as_percent_of_their_mean_size": 37.9}}}, {"quantity": "the reaction energy, in eV", "methods_and_checks": ["Plane-wave PAW DFT on slabs in VASP 6.6.1, with no zero-point terms. A learned potential proposed the structures, r²SCAN+rVV10 converged them, and any other method is a single point on those. This sort of step missed our check against measurements. Against 3 measured activation energies of hydrides' and HCl's sticking on Si(001) and Ge(001), with zero-point terms added and the lowest of our mechanisms for each, r²SCAN+rVV10 was off by 0.33 eV on average (98% of their mean size), and too low in each. On the same structures the error was 0.26 eV (77%) in HSE06-D3(BJ), 0.21 eV (62%) in rev-vdW-DF2, 0.19 eV (57%) in RPBE. An apparent activation energy of sticking is only a rough measure of the saddle's energy from the gas. These checks, and any counts of repeated searches, are from calculations in our DFT code, another code. On our DFT code's structures for 81 cases, VASP's barriers and energies differed from that code's by a mean 0.016 eV in r²SCAN+rVV10 (1.4% of their mean size), by 0.009 eV or less in HSE06-D3(BJ) and RPBE (under 1%), and by 0.031 eV in rev-vdW-DF2 (3%). In the 38 quickest of 64 cases that were repeated whole, r²SCAN+rVV10's values differed by a median 0.013 eV (1%). But three of those searches ended with another path or site, and had values up to fourfold, or 1.5 eV, apart. RPBE has no dispersion term, so can put a state that dispersion binds, as it does a large adsorbed molecule, far too high. The methods' agreement is therefore also counted without it."], "members": [{"member": "(0001)-2×2 with metal adatoms, at an adatom and the nearest rest atom (bare Al and bare Al)", "r²SCAN+rVV10": -2.17, "HSE06-D3(BJ)": -2.43, "rev-vdW-DF2": -2.06, "RPBE": -0.96}, {"member": "(10-10), at two bonded surface atoms (bare Al and bare N)", "note": "In RPBE another of its products lies lower.", "r²SCAN+rVV10": -2.89, "HSE06-D3(BJ)": -3.07, "rev-vdW-DF2": -2.57, "RPBE": -1.23}, {"member": "(11-20), at two bonded surface atoms (bare Al and bare N)", "note": "Its own record lists a doubt. In its lowest product a fragment is also bonded to a further atom of the surface, and other members may have missed such a form.", "r²SCAN+rVV10": -1.98, "HSE06-D3(BJ)": -2.11, "rev-vdW-DF2": -1.72, "RPBE": -0.55}], "agreement": {"margin": 0.03, "all methods but RPBE": {"on_each_member's_sign": {"agree": 3, "disagree": 0}, "on_each_pair's_order": {"agree": 3, "disagree": 0}}, "all methods": {"on_each_member's_sign": {"agree": 3, "disagree": 0}, "on_each_pair's_order": {"agree": 3, "disagree": 0}}, "HSE06-D3(BJ) against r²SCAN+rVV10": {"on_each_member's_sign": {"agree": 3, "disagree": 0}, "on_each_pair's_order": {"agree": 3, "disagree": 0}, "mean_difference": -0.19, "mean_absolute_difference_as_percent_of_the_mean_size": 8.1, "mean_absolute_difference_in_changes_between_members_as_percent_of_their_mean_size": 14.3}, "rev-vdW-DF2 against r²SCAN+rVV10": {"on_each_member's_sign": {"agree": 3, "disagree": 0}, "on_each_pair's_order": {"agree": 3, "disagree": 0}, "mean_difference": 0.23, "mean_absolute_difference_as_percent_of_the_mean_size": 9.8, "mean_absolute_difference_in_changes_between_members_as_percent_of_their_mean_size": 23.1}, "RPBE against r²SCAN+rVV10": {"on_each_member's_sign": {"agree": 3, "disagree": 0}, "on_each_pair's_order": {"agree": 3, "disagree": 0}, "mean_difference": 1.43, "mean_absolute_difference_as_percent_of_the_mean_size": 61.1, "mean_absolute_difference_in_changes_between_members_as_percent_of_their_mean_size": 49.5}}}]}